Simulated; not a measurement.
{"formula": "Hf2Fe3Ir", "space_group": "P6_3/mmc", "property": "magnetic ground state among collinear orders", "method": {"name": "r²SCAN", "program": "dft", "known_error": "On metals of V to Ni other than oxides and halides in our tests, it told rightly whether a magnet has a net moment or is an antiferromagnet in 82 of 96, made strong magnets' net moments 14% too large on average, and gave moments to 13 of 22 that have no magnetic order. Its competing phases and elements may have used any of our builds. Put on one zero, their energies agreed within 0.13 meV per atom in nine of ten, but about one magnetic run in fifty ended in another state."}, "notes": ["The moments are spins alone, and a site's is that within a sphere whose radius is about 0.4 of its atom's shortest bond.", "The values with spin–orbit coupling rest on a further run, with no atom moved and the spins started along c. All the others leave it out.", "r²SCAN puts the magnetic metals Cr, Fe and Co too low in energy beside many of their compounds, so one that has been made can seem unstable, most of all where that element is among its competing phases.", "Plain r²SCAN's moments in the antiferromagnetic metals that we tested were about right where the measured ones are large, but 1 to 2 μB too high where those are about 2 μB or less. Plain r²SCAN also gives moments, small or large, to many metals that have no magnetic order."], "caution": "Some of these results are doubtful; see the notes after them.", "values": {"magnetic_order": "antiferromagnetic", "kind_of_order_is_decided_in_this_method": true, "net_moment_μB_per_formula_unit": 0.0, "site_moments_μB": {"Hf": [0.12, -0.12], "Fe": [2.44, -2.44]}, "with_spin_orbit": {"sizes_of_spin_moments_μB": {"Fe": 2.43}}, "without_it_on_the_same_k_points": {"sizes_of_spin_moments_μB": {"Fe": 2.44}}, "list_of_orders": [{"order": "the ground state's order (spins opposed in none of the Fe–Fe pairs at 2.44 Å, none at 2.54 Å and all at 4.47 Å)", "energy_meV_per_magnetic_atom": -8.8}, {"order": "spins opposed in none of the Fe–Fe pairs at 2.44 Å, none at 2.54 Å and half at 4.47 Å", "energy_meV_per_magnetic_atom": -2.5}, {"order": "parallel spins", "energy_meV_per_magnetic_atom": 0}, {"order": "spins opposed in none of the Fe–Fe pairs at 2.44 Å, 2/3 at 2.54 Å and 2/3 at 4.47 Å", "energy_meV_per_magnetic_atom": 49}]}, "structure": {"cell": {"a": 4.951, "c": 8.391}, "sites": [["Hf", "4f", "1/3", "2/3", 0.0644], ["Fe", "6h", 0.8281, 0.6562, 0.25], ["Ir", "2a", 0, 0, 0]], "relaxed_in": "r²SCAN", "starting_structure": "a calculated one from the Alexandria database"}, "ground_state": {"method": "r²SCAN", "program": "dft", "energy_above_hull_meV_per_atom": 38}, "notes_on_the_results": {"notes": ["By their coarse meshes of k-points, the list's energies can be several meV off.", "Spins are parallel out to 4.29 Å, and opposed in all of the Fe–Fe pairs at 4.45 Å and in none at 4.95 Å. The spins form alternating (001) layers, 4.2 Å apart.", "This is the lowest state found from 15 collinear starts. The list's distances and energies, per Fe, are from rougher runs with fewer k-points, on the structure relaxed from parallel spins. With the two compared states relaxed and with the full k-points, this state lies 15.5 meV per Fe below parallel spins. The list leaves out further states, from +63 up."]}}